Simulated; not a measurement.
{"formula": "RbAlW2O8", "space_group": "P-3m1", "property": "Bader charges", "method": {"name": "r²SCAN, with Bader's analysis of the density", "program": "our DFT code", "known_error": "In our tests on over 100 crystals, our DFT code's and VASP's mean charges of an element differed by 0.01 e in the median, and by about 0.3 e at most, in perchlorates, where our DFT code's match a calculation with all the electrons."}, "notes": ["Sites are numbered by element in the order of the structure's list, and are given only where an element's atoms differ by 0.05 e or more.", "A Bader charge is not an oxidation state: in a salt it's usually smaller, and in an alloy it also counts how the atoms share the space.", "Our own script averages the atoms' charges, and gives any maximum of the density on a bond between two like atoms of a non-metal or metalloid to those atoms.", "The values leave out spin–orbit coupling.", "The remaining notes are on the crystal's structure and ground state.", "In a wide-gap oxide of Ti, V, Nb, Ta, Mo or W, the gap in r²SCAN is typically 0 to 15% below the measured edge of absorption, by our tests."], "values": {"mean_charges_e": {"Rb": 0.9, "Al": 2.62, "W": 2.98, "O": -1.18}, "charges_of_unlike_sites_e": {"O1": -1.03, "O2": -1.24}, "mean_basin_volumes_Å3": {"Rb": 25.2, "Al": 3.2, "W": 12.1, "O": 17.7}}, "structure": {"cell": {"a": 5.585, "c": 7.458}, "sites": [["Rb", "1a", 0, 0, 0], ["Al", "1b", 0, 0, 0.5], ["W", "2d", "1/3", "2/3", 0.2775], ["O", "2d", "1/3", "2/3", 0.0443], ["O", "6i", 0.1578, 0.8422, 0.3514]], "relaxed_in": "r²SCAN", "starting_structure": "a calculated one from the Open Quantum Materials Database"}, "ground_state": {"method": "r²SCAN", "program": "our DFT code", "energy_above_hull_meV_per_atom": 14, "magnetic_order": "none"}, "notes_on_the_results": {"notes": ["The basins leave out 4% of the cell, where the density is under 0.001 electrons per bohr³."]}, "run_times": {"this_property": ["Our DFT code, r²SCAN single point with Bader charges (12 atoms, 240 k-points): 16 s on 4 vCPUs (Intel Xeon)."]}}